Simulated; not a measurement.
{"formula": "ZnAs", "space_group": "Pbca", "property": "point defect", "of": {"defect": "N on As's site"}, "method": {"name": "HSE06 supercell at one k-point, with the atoms held where r²SCAN left them after a search in PBEsol, and corrected for its size", "program": "VASP 6.6.1, with our DFT code for the band gap and the permittivities, our DFT code for the step to the valence-band top, and pydefect 0.10.1 for the correction", "known_error": "This sort of defect wasn't checked systematically, but donors' levels deeper than 0.1 eV were 0.3 eV from measured ones on average, and anion vacancies' 0.5 eV. Any check of this hybrid's levels against measurement, here or in the notes, used r²SCAN's step from the supercell's highest filled level to the valence-band top. None was repeated with the hybrid's own step, which is used here. That step is calculated in our DFT code, and is taken to be the same in VASP."}, "notes": ["Charges from +2 to −2 were calculated, in a supercell of 64 atoms whose images lie 11.4 Å apart. There, at one mean-value k-point, away from Γ, VASP relaxed 17 defect structures with PBEsol, and then, with r²SCAN, the best at each charge that the defect held. A relaxation stops, often at its first step in the second functional, once it is predicted to gain under 4 meV more in the first or 8 meV in the second, and that gain is counted. One that runs out of steps may have up to 50 meV left. The size correction (after Kumagai and Oba) uses a static permittivity of 21 to 25 by axis.", "An electron that might trap itself beside it wasn't sought. Only the nearest neighbours are listed, so longer bonds may be left out."], "caution": "Some of these results are doubtful; see the notes after them.", "structure": {"cell": {"a": 5.676, "b": 7.24, "c": 7.563}, "sites": [["Zn", "8c", 0.0361, 0.1149, 0.1333], ["As", "8c", 0.1367, 0.5738, 0.8991]], "relaxed_in": "r²SCAN", "starting_structure": "a measured one from the Crystallography Open Database"}, "values": {"host_band_gap_eV": 0.9, "stable_charges": [0, -2], "transition_levels": [{"charges": "0/-2", "above_valence_band_eV": 0.84, "below_conduction_band_eV": 0.06}]}, "ground_state": {"method": "r²SCAN", "program": "our DFT code", "energy_above_hull_meV_per_atom": 23, "magnetic_order": "none"}, "notes_on_the_results": {"notes": ["VASP then ran HSE06 on three of the defect's structures and on the perfect cell, with the atoms held. Those are the states that were stable in r²SCAN or might become so, and the hybrid hasn't tested any other charge. The valence-band top is the perfect cell's highest level, moved by HSE06's own step from its k-point to the true top, and the gap of 0.9 eV is HSE06's by our DFT code. The step from the perfect cell's highest filled level to the valence-band top is 0.57 eV, by two HSE06 runs in our DFT code on r²SCAN's structures: the perfect supercell at its one k-point, and the crystal's own cell on a k-mesh. Having only one k-point shifts that level, usually downwards through the exact exchange, and counting the step from it cancels that error.", "As the Fermi level rises through the gap, the defect's charge goes from 0 to −2. (0/−2) lies 0.84 eV above the valence-band top and 0.06 eV below the conduction-band bottom. It takes more than one electron at once (negative U), and there the charge −1 lies 0.20 eV higher. No positive state was found to be stable in the gap.", "Counting from the valence-band top, the study from r²SCAN's energies, in the same gap, has (0/−2) at 0.72 eV.", "At a charge of 0, it has 1 As at 1.96 Å and 3 Zn at 2.05 to 2.09 Å, where As had 1 As at 2.43 Å and 4 Zn at 2.47 to 2.66 Å (of which 1 Zn is now 3.11 Å away). At a charge of −2, it has 4 Zn at 1.96 to 2.03 Å, where As had 1 As at 2.43 Å and 4 Zn at 2.47 to 2.66 Å (of which 1 Zn is now 2.86 Å away and 1 As is now 3.32 Å away), and lies 0.8 Å off the site, and one Zn atom has moved 1.3 Å towards the defect's site.", "That near the conduction-band bottom, and at so high a charge, (0/−2) may not lie in the gap at all, given the error of the correction for the cell's size.", "The remaining notes are on the crystal's structure and ground state.", "At its size, the gap in r²SCAN is typically 20 to 40% too narrow, by our tests, and can be under half the real one."]}, "run_times": {"this_property": ["Our DFT code, r²SCAN single point (16 atoms, 36 k-points): 6 s on 4 vCPUs (Intel Xeon 6975P-C).", "Our DFT code, HSE06 single point with band energies (16 atoms, 54 k-points, bands at 7 k-points): 4.7 min on 16 vCPUs (AMD EPYC).", "Our DFT code, r²SCAN single point with band energies (16 atoms, 64 k-points, bands at 4 k-points): 10 s on 4 vCPUs (Intel Xeon 6975P-C).", "Our DFT code, r²SCAN DFPT Γ-point phonons, permittivity and Born charges with their ground state (16 atoms, 72 k-points, 336-point k-mesh for the density and further k-points of its own for the field's response): 9 s on one H100 GPU.", "pydefect, finite-size charge corrections, 17 runs: 2 to 3 s each on 4 vCPUs (AMD EPYC), summing to 45 s.", "Our DFT code, HSE06 single point of the perfect supercell for the step to the valence-band top (64 atoms, 1 k-point): 39 s on 16 vCPUs (Intel Xeon).", "Our DFT code, HSE06 single point with band edges for the step to the valence-band top (16 atoms, 80 k-points): 18 s on 16 vCPUs (Intel Xeon).", "Its runs, timed or not, include those on the perfect crystal, and the semilocal search for the defect's structures."]}}